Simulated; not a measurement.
{"formula": "CrTi2S4", "space_group": "C2/m", "property": "magnetic moments under pressure", "method": {"name": "r²SCAN, from cells of slightly less and more volume with the shape and atoms relaxed, at 0 K", "program": "dft", "known_error": "In our tests of r²SCAN on three strongly magnetic metals, the net moment's fall with pressure was within 12% of the measured one in two of them, but three times too small in YFe₂, and in 29 crystals whose d ln m/d ln V was 1 or more, another meta-GGA found no magnetic order in half, and typically differed by a factor of two in the rest."}, "notes": ["The remaining notes are on the crystal's structure and ground state.", "Without a U, r²SCAN can turn an insulating sulfide or selenide with moments into a metal, as r²SCAN did GaV₄S₈ in our tests, though most such metals had no gap in HSE06 either.", "r²SCAN can give a metal moments that are too large, or that the real one lacks, and can choose the wrong order."], "values": {"log_moment_slope_with_log_volume": 1.23, "hydrostatic_bulk_modulus_GPa": 75.5}, "structure": {"cell": {"a": 13.146, "b": 3.436, "c": 5.944, "beta": 117.51}, "sites": [["Cr", "2a", 0, 0, 0], ["Ti", "4i", 0.2576, 0, 0.2446], ["S", "4i", 0.1216, 0, 0.7921], ["S", "4i", 0.371, 0, 0.7103]], "relaxed_in": "r²SCAN", "starting_structure": "a calculated one from the Alexandria database"}, "ground_state": {"method": "r²SCAN", "program": "dft", "energy_above_hull_meV_per_atom": 3, "magnetic_order": "antiferromagnetic"}, "notes_on_the_results": {"notes": ["With 2% less and more volume (steps of 0.02 in ln V), and the shape and atoms relaxed, in the same magnetic order, the pressure changes by +1.58 and −1.44 GPa, which is a bulk modulus of 75.5 GPa. Each 1% of volume changes a by 0.36%, b by 0.29% and c by 0.29%, and the angles too.", "The integral of the spin density's size, which is 0.66 μB per atom, changes by −2.58% when squeezed and by +2.36% when stretched, so d ln m/d ln V is 1.23."]}, "run_times": {"this_property": ["r²SCAN relaxation in a fixed cell, 7 runs (14 atoms, 360 k-points, spin-polarised): from 39 s (2 steps) to 81 s (5 steps) on 16 vCPUs (AMD EPYC), summing to 6.3 min."]}}